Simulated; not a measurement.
{"formula": "YZrNi2", "space_group": "Amm2", "property": "plasma frequency and Fermi velocity", "method": {"name": "r²SCAN", "program": "The DFT code and BoltzTraP2 26.3.1", "known_error": "In our tests on 28 metals, its plasma frequencies missed the measured ones by 13% in the median and were mostly too high, most of all in the magnets Fe and FeSn, at 1.7 and 2.6 times the measured."}, "notes": ["BoltzTraP2 interpolated the bands from 478 irreducible k-points. The sums over the Fermi surface are at 300 K, without spin–orbit coupling. The plasma frequency is Drude's, unscreened. All electrons are taken to have one mean free path λ, which isn't calculated. Correlations that make electrons heavier are left out."], "values": {"plasma_frequency_eV": 4.03, "rms_fermi_velocity_1e5_m_per_s": 3.93, "resistivity_times_mean_free_path_1e-16_ohm_m2": 12.5, "lowest_plasma_frequency_eV": 3.59, "highest_plasma_frequency_eV": 4.31, "resistivity_times_mean_free_path_along_best_axis_1e-16_ohm_m2": 11.4, "resistivity_times_mean_free_path_along_worst_axis_1e-16_ohm_m2": 15.0}, "structure": {"cell": {"a": 4.223, "b": 3.462, "c": 9.902}, "sites": [["Y", "2a", 0, 0, 0], ["Zr", "2b", 0.5, 0, 0.2759], ["Ni", "2a", 0, 0, 0.7243], ["Ni", "2b", 0.5, 0, 0.5718]], "relaxed_in": "r²SCAN", "starting_structure": "a calculated one from the Alexandria database"}, "ground_state": {"method": "r²SCAN", "program": "dft", "energy_above_hull_meV_per_atom": 53, "magnetic_order": "none"}, "notes_on_the_results": {"notes": ["The plasma frequency is 4.31 eV along b, 4.16 along a and 3.59 along c, with a root mean square of 4.03. On their own k-mesh, these sums have 0.73 states per eV and atom at the Fermi level.", "The resistivity times λ is 11.4 × 10⁻¹⁶ Ω m² along a, 11.6 along b and 15.0 along c, with a harmonic mean of 12.5.", "The remaining notes are on the crystal's structure and ground state.", "Another structure of this formula, one from Alexandria in space group P2_1/m, lies 46 meV per atom below the crystal."]}, "run_times": {"this_property": ["r²SCAN single point with band energies, 3 runs (4 atoms, 576 k-points): from 19 s (bands at 192 k-points) to 31 s (bands at 320 k-points) on 4 vCPUs, summing to 81 s.", "BoltzTraP2, band interpolation and Boltzmann transport, 2 runs (4 atoms, 3 bands): 5 s (478 irreducible k-points) and 6 s (192 irreducible k-points) on 4 vCPUs (Intel Xeon).", "Together these used 6.1 vCPU-minutes."]}}